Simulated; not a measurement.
{"formula": "Am4Cm6O19", "space_group": "Cm", "property": "magnetic ground state among collinear orders", "method": {"name": "r²SCAN", "program": "dft", "known_error": "On compounds of Ce, Yb and the actinides in our tests, it told rightly whether a magnet has a net moment or is an antiferromagnet in 29 of 41, and gave moments to 30 of 43 that have no magnetic order."}, "notes": ["The moments are spins alone, and a site's is that within a sphere whose radius is about 0.4 of its atom's shortest bond.", "A label such as Am1 counts that element's sites, in the structure's order.", "The values with spin–orbit coupling rest on a further run, with no atom moved and the spins started along c. All the others leave it out.", "The polarisation is averaged over about 0.1 eV.", "Nearly all the compounds of Am and Cm from which the hull is built are copies of like elements' compounds, so a missing competing phase is likelier than usual.", "A partly filled 5f shell has several states in r²SCAN, and a calculation can end in one that is up to 0.1 eV per atom above the lowest, with another gap and another ranking of the magnetic orders. In our tests against measurement, r²SCAN bound trivalent americium too weakly, by about 0.8 eV for each Am atom, and tetravalent by 0.4. So it can make americium divalent where it really isn't.", "The moments on americium are the spins alone, without the orbital moment. In trivalent americium, the usual kind, the orbital moment cancels the spin, so americium may really have no moment.", "r²SCAN can give a metal moments that are too large, or that the real one lacks, and can choose the wrong order."], "caution": "Some of these results are doubtful; see the notes after them.", "values": {"magnetic_order": "ferromagnetic", "kind_of_order_is_decided_in_this_method": true, "net_moment_μB_per_formula_unit": 58.0, "magnetisation_T": 1.69, "site_moments_μB": {"Am1": 4.63, "Am2": 4.65, "Cm1": 6.04, "Cm2": 6.03, "Cm3": 5.93, "Cm4": 6.24, "O1": -0.09, "O2": -0.05, "O3": -0.09, "O4": -0.15, "O5": -0.15, "O6": -0.13, "O7": -0.13, "O8": -0.11, "O9": -0.2, "O10": -0.16, "O11": -0.12}, "spin_polarisation_at_fermi_level_percent": 100, "whole_band_gap_of_the_insulating_spin_eV": 3.71, "with_spin_orbit": {"sizes_of_spin_moments_μB": {"Am": 4.43, "Cm": {"from": 5.71, "to": 6.01}, "O": {"from": 0.04, "to": 0.16}}, "net_spin_moment_μB_per_formula_unit": 56.31}, "without_it_on_the_same_k_points": {"sizes_of_spin_moments_μB": {"Am": 4.64, "Cm": {"from": 5.93, "to": 6.24}, "O": {"from": 0.05, "to": 0.2}}, "net_spin_moment_μB_per_formula_unit": 58.0}, "list_of_orders": [{"order": "parallel spins", "energy_meV_per_magnetic_atom": 0}, {"order": "spins opposed in none of the Cm1–Cm2 pairs at 3.63 Å, none of the Am1–Cm3 pairs at 3.69 Å, none of the Am2–Cm3 pairs at 3.74 Å, all of the Cm4–Cm4 pairs at 3.78 Å and half of the Cm1–Cm4 pairs at 3.81 Å", "energy_meV_per_magnetic_atom": 13.4}, {"order": "spins opposed in none of the Cm1–Cm2 pairs at 3.63 Å, half of the Am1–Cm3 pairs at 3.69 Å, half of the Am2–Cm3 pairs at 3.74 Å, none of the Cm4–Cm4 pairs at 3.78 Å and none of the Cm1–Cm4 pairs at 3.81 Å", "energy_meV_per_magnetic_atom": 20}, {"order": "spins opposed in all of the Cm1–Cm2 pairs at 3.63 Å, none of the Am1–Cm3 pairs at 3.69 Å, none of the Am2–Cm3 pairs at 3.74 Å, none of the Cm4–Cm4 pairs at 3.78 Å and all of the Cm1–Cm4 pairs at 3.81 Å", "energy_meV_per_magnetic_atom": 26}, {"order": "Am opposed to Cm (spins opposed in none of the Cm1–Cm2 pairs at 3.63 Å, all of the Am1–Cm3 pairs at 3.69 Å, all of the Am2–Cm3 pairs at 3.74 Å, none of the Cm4–Cm4 pairs at 3.78 Å and none of the Cm1–Cm4 pairs at 3.81 Å)", "energy_meV_per_magnetic_atom": 39}]}, "structure": {"cell": {"a": 6.643, "b": 19.153, "c": 6.646, "beta": 109.22}, "sites": [["Am", "4b", 0, 0.199, 0], ["Am", "4b", 0.0035, 0.2988, 0.502], ["Cm", "2a", 0.0268, 0, 0.0048], ["Cm", "2a", 0.4982, 0, 0.4779], ["Cm", "4b", -0.0015, 0.3918, 0.0052], ["Cm", "4b", 0.0028, 0.0987, 0.5003], ["O", "2a", 0.1334, 0, 0.3685], ["O", "2a", 0.4013, 0, 0.1013], ["O", "2a", 0.8611, 0, 0.643], ["O", "4b", 0.1284, 0.2969, 0.8688], ["O", "4b", 0.1187, 0.3934, 0.376], ["O", "4b", 0.1369, 0.1954, 0.3734], ["O", "4b", 0.1273, 0.1069, 0.8825], ["O", "4b", 0.3571, 0.406, 0.1055], ["O", "4b", 0.373, 0.2949, 0.6226], ["O", "4b", 0.379, 0.2082, 0.1307], ["O", "4b", 0.3994, 0.0924, 0.6493]], "relaxed_in": "r²SCAN", "starting_structure": "a guess, made by putting other elements into another crystal's structure, with its cell estimated from like compounds, by learned potentials and a fit to DFT's volumes"}, "ground_state": {"method": "r²SCAN", "program": "dft", "energy_above_hull_meV_per_atom": 18}, "notes_on_the_results": {"notes": ["By their coarse meshes of k-points, the list's energies can be several meV off.", "This is the lowest state found from 51 collinear starts. The list's distances and energies, per Am or Cm atom, are from rougher runs with fewer k-points, on the structure relaxed from parallel spins. With the two compared states relaxed and with the full k-points, the best other state of short period (spins opposed in none of the Cm1–Cm2 pairs at 3.63 Å, half of Am1–Cm3 at 3.69 Å, half of Am2–Cm3 at 3.74 Å, none of Cm4–Cm4 at 3.78 Å and none of Cm1–Cm4 at 3.81 Å) lies 19.4 meV per Am or Cm atom higher. An order that turns over less often, as with two layers up and two down, or unevenly, as with one spin in four, lies closer to parallel spins, at +12.2 meV per Am or Cm atom with the full k-points, but isn't counted as the best other state. The list leaves out further states, from +26 up.", "It is a half-metal, with its gap in the minority spin. r²SCAN puts the filled 5f levels of americium too high and the empty ones too low, which can close a gap, and then makes its magnetic order and spin polarisation unreliable. Such salts are usually insulators, so the real crystal may well have a gap.", "Spin–orbit coupling takes the ground state's density of states at the Fermi level from 0.33 to 0.41 per eV per atom."]}}